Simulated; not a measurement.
{"material": "amorphous Si₀.₉Dy₀.₁O₁.₉₅ on monolayer WS₂", "family": "amorphous insulators on monolayer channels", "design": {"channel": "WS2", "host": "Si", "guest": "Dy", "share": 0.1, "nitrogen": 0}, "what": "one periodic stack of amorphous Si₀.₉Dy₀.₁O₁.₉₅ and monolayer WS₂, with two interfaces", "formula": "Dy4W12H8O86S24Si38", "method": "A stack is periodic, with one perfect trigonal prismatic sheet of 12 formula units between the two faces of a film of the insulator. The film was melted and quenched alone by the learned potential PET-MAD, with every mass set to 25 u, and four hydrogens on each face, which extra anions balance (two H₂O in an oxide). Restraints kept it within 21 Å, the anions apart, and each hydrogen on an anion near its face. That potential, with D3's dispersion, laid the sheet on the film and set the stack's height. Then r²SCAN+rVV10 relaxed its atoms for up to about eight steps at Γ, and r²SCAN at one other k-point lined up the sheet and the film's middle by the potentials at their atoms. The insulator's edges are medians over 6 cells of the glass alone, which PET-MAD quenched and r²SCAN relaxed. They are from PBE0 with 1/ε∞ of exact exchange, in one snapshot of PET-MAD's zero-point and 300 K vibrations. The sheet is cut from the 2H crystal, as r²SCAN+rVV10 relaxes that. Its edges are the free sheet's in HSE06, each moved as spin–orbit coupling moves r²SCAN's. The code is our DFT code, but for the crystal, the spin–orbit shifts and the glass's ε∞, which are VASP's.", "check_against_measurements": {"summary": "This method failed its check, against 20 barriers for holes by photoemission on MoS₂ and WS₂ of one or more layers. A change of insulator was 1.31 eV off (root mean square), where 0.5 was allowed and predicting no change gives 1.28. The values were 1.0 eV off, and the worst, one each of TiO₂ and ZnO, 2.5 eV. Three changes of channel on silica were 0.95 eV off, against 0.57. Six conduction edges by internal photoemission were from 0.4 eV too low to 1.4 eV too high. These figures are from before hydrogen was tethered to the anions in the melt. The channel's gap, which the barrier for electrons subtracts, is unchecked, as are the density, the permittivity and the bonds.", "properties": {}}, "known_limit": "Where our DFT code holds a lanthanide's 4f shell in the core, it uses pslibrary's PAW files with an added f projector. That projector was set by agreement with VASP, so a repeat in VASP isn't wholly independent.", "caveats": ["The barriers rest on the dipoles of the film's faces, which the potential and the assumed amount of hydrogen set, and the standard errors leave that out. The potential feels no long-range field, and nothing keeps a film unpolarised. So a stack's barriers are for the film's middle, between faces whose own can differ by 2 eV. An insulator that is grown on a sheet may meet it quite differently, and its screening of the sheet's gap isn't included.", "A stack has a gap if r²SCAN gives it over 0.3 eV at its one k-point. The others are averaged in, and the mean is unsound if they are the majority.", "The learned potential treated Dy as Y. DFT has Dy with its 4f shell in the core, so the edges leave out any 4f levels.", "By our own rule, a cell is partly crystallised if its cations' strongest Bragg peak is over half a perfect crystal's. Glassy ones have 0.15 to 0.4 of it, and some lie between.", "The hybrid's gaps of these glasses can miss those of real films by about 2 eV either way. Silica's is 9.9 eV against a measured 8.9 (Afanas'ev and Stesmans, 2000).", "The quick quench leaves defects in some films, such as molecules of water, or silicon with under four anions."], "against_photoemission": "This very pair wasn't compared. In the check's SiO₂ on monolayer WS₂, the barrier for holes is 0.97 eV above one group's measured value. In the check's SiO₂ on multilayer WS₂, the insulator's conduction edge over the channel's valence edge is 0.59 eV above one group's measured value, and the barrier for holes is 0.85 eV above one group's measured value. This design may miss by another amount.", "this_stack": {"electron_barrier_ev": 1.945, "hole_barrier_ev": 4.832, "r2scan_gap_at_one_k_point_ev": 2.398}, "mean_of_all_stacks": {"electron_barrier_ev": 2.61, "hole_barrier_ev": 4.168, "percent_with_a_gap": 100.0}, "partly_crystallised": false, "strongest_bragg_peak_of_the_cations": 0.235, "closest_pair_across_without_hydrogen": {"atoms": "S–O", "angstrom": 2.83}, "hydrogens_on_no_anion": 0, "oxygens_with_two_or_more_hydrogens": 1, "silicons_with_under_four_anions": 0, "quench_ps": 13.8, "structure_from_learned_potential": {"lattice_angstrom": [[10.97, 0.0, 0.0], [-5.485, 9.5, 0.0], [0.0, 0.0, 26.919]], "sites_fractional": [["W", 0.1544, 0.6609, 0.0597], ["S", 0.8204, 0.3291, 0.0027], ["S", 0.8216, 0.3286, 0.1186], ["W", 0.321, 0.9948, 0.0598], ["S", 0.9875, 0.6613, 0.0017], ["S", 0.99, 0.6639, 0.1179], ["W", 0.1544, 0.1623, 0.0594], ["S", 0.8201, 0.828, 0.0025], ["S", 0.8229, 0.8288, 0.1185], ["W", 0.3215, 0.4948, 0.0603], ["S", 0.9865, 0.1611, 0.0019], ["S", 0.9894, 0.1626, 0.1182], ["W", 0.4882, 0.8267, 0.0605], ["S", 0.155, 0.4946, 0.0017], ["S", 0.1548, 0.4955, 0.118], ["W", 0.4878, 0.3281, 0.0608], ["S", 0.1549, 0.9953, 0.0012], ["S", 0.1538, 0.9961, 0.1164], ["W", 0.6548, 0.6615, 0.0608], ["S", 0.3229, 0.3291, 0.002], ["S", 0.3201, 0.3275, 0.1182], ["W", 0.8219, 0.995, 0.0608], ["S", 0.4889, 0.6611, 0.0024], ["S", 0.4874, 0.6608, 0.1186], ["W", 0.6543, 0.1615, 0.0606], ["S", 0.3226, 0.8283, 0.002], ["S", 0.3211, 0.8273, 0.1173], ["W", 0.8218, 0.4957, 0.0607], ["S", 0.4879, 0.1625, 0.0028], ["S", 0.4865, 0.1601, 0.1183], ["W", 0.9878, 0.8283, 0.0595], ["S", 0.6544, 0.4951, 0.0029], ["S", 0.6546, 0.4948, 0.1188], ["W", 0.9881, 0.3285, 0.0602], ["S", 0.6549, 0.9934, 0.0035], ["S", 0.6543, 0.9947, 0.1187], ["Si", 0.3917, 0.9969, 0.657], ["O", 0.5544, 0.7837, 0.3904], ["O", 0.3756, 0.6031, 0.457], ["O", 0.3004, 0.0249, 0.422], ["O", 0.7764, 0.0284, 0.4868], ["O", 0.2189, 0.5918, 0.5305], ["O", 0.8675, 0.2578, 0.6429], ["Dy", 0.6068, 0.8246, 0.4701], ["Si", 0.3798, 0.9154, 0.8053], ["O", 0.069, 0.1499, 0.5707], ["Si", 0.0791, 0.5953, 0.5443], ["Si", 0.6185, 0.4679, 0.7535], ["Si", 0.6117, 0.7541, 0.3397], ["O", 0.7773, 0.3709, 0.366], ["O", 0.2968, 0.6929, 0.3209], ["O", 0.7159, 0.9668, 0.8661], ["O", 0.505, 0.3708, 0.6447], ["O", 0.2851, 0.3891, 0.5274], ["O", 0.4582, 0.0544, 0.6027], ["Si", 0.0899, 0.7918, 0.6229], ["Si", 0.8532, 0.2847, 0.3846], ["O", 0.6416, 0.5522, 0.5759], ["O", 0.7328, 0.7177, 0.3557], ["O", 0.1575, 0.1021, 0.2286], ["Si", 0.7327, 0.2893, 0.885], ["O", 0.0042, 0.737, 0.8441], ["O", 0.24, 0.1878, 0.7522], ["O", 0.5226, 0.2994, 0.7616], ["Si", 0.8718, 0.1554, 0.6832], ["Si", 0.5702, 0.6463, 0.5893], ["O", 0.3261, 0.6431, 0.2318], ["O", 0.2753, 0.3756, 0.6856], ["Si", 0.4557, 0.0364, 0.4194], ["O", 0.5269, 0.5216, 0.7231], ["O", 0.9621, 0.1466, 0.8271], ["O", 0.7477, 0.1113, 0.7268], ["O", 0.651, 0.9006, 0.3084], ["O", 0.0304, 0.1744, 0.2983], ["O", 0.2556, 0.9356, 0.2005], ["Si", 0.1434, 0.2346, 0.5185], ["Si", 0.1177, 0.0698, 0.6088], ["O", 0.9043, 0.3627, 0.8834], ["O", 0.7642, 0.5155, 0.723], ["O", 0.8855, 0.6523, 0.4157], ["Si", 0.6186, 0.3314, 0.3816], ["O", 0.4614, 0.92, 0.4537], ["O", 0.1403, 0.7027, 0.422], ["Si", 0.2138, 0.0106, 0.4727], ["Si", 0.6014, 0.3963, 0.5946], ["O", 0.8005, 0.234, 0.5437], ["Si", 0.8706, 0.9903, 0.8481], ["O", 0.9954, 0.4682, 0.5832], ["O", 0.5083, 0.9211, 0.7728], ["Si", 0.596, 0.9527, 0.7223], ["O", 0.4441, 0.2045, 0.2359], ["Dy", 0.9169, 0.2945, 0.7928], ["O", 0.0348, 0.8998, 0.607], ["O", 0.5933, 0.1022, 0.2842], ["O", 0.1126, 0.1056, 0.6668], ["Si", 0.8459, 0.3312, 0.5923], ["O", 0.4902, 0.4857, 0.888], ["O", 0.6907, 0.7931, 0.6129], ["O", 0.3509, 0.0416, 0.7909], ["O", 0.6396, 0.8366, 0.71], ["O", 0.9807, 0.5937, 0.4997], ["O", 0.0697, 0.8618, 0.4746], ["O", 0.0285, 0.2665, 0.4956], ["O", 0.7656, 0.664, 0.8895], ["O", 0.7617, 0.125, 0.3619], ["O", 0.9682, 0.6623, 0.6549], ["O", 0.4556, 0.9451, 0.8599], ["Si", 0.374, 0.1589, 0.75], ["O", 0.4885, 0.6632, 0.5419], ["O", 0.5652, 0.2047, 0.4229], ["O", 0.2313, 0.8699, 0.6568], ["O", 0.9749, 0.3667, 0.2638], ["O", 0.702, 0.1922, 0.8318], ["O", 0.8295, 0.7717, 0.6934], ["O", 0.3906, 0.1097, 0.6956], ["O", 0.2303, 0.431, 0.3006], ["O", 0.2809, 0.1344, 0.5969], ["Si", 0.6225, 0.0226, 0.3303], ["O", 0.2494, 0.231, 0.8757], ["O", 0.0181, 0.6273, 0.2547], ["Si", 0.0176, 0.7028, 0.4521], ["Si", 0.6395, 0.5167, 0.8681], ["Si", 0.477, 0.1529, 0.2892], ["O", 0.841, 0.8535, 0.8129], ["Si", 0.7519, 0.8464, 0.6681], ["Dy", 0.2338, 0.7718, 0.2524], ["Si", 0.3336, 0.5518, 0.5124], ["O", 0.0163, 0.2335, 0.72], ["O", 0.3242, 0.0256, 0.5166], ["Si", 0.1637, 0.2251, 0.7075], ["O", 0.455, 0.5779, 0.6336], ["Si", 0.8923, 0.6694, 0.7053], ["O", 0.008, 0.5172, 0.7949], ["Si", 0.4407, 0.4592, 0.6715], ["O", 0.6997, 0.7014, 0.4563], ["O", 0.9495, 0.94, 0.8901], ["O", 0.1321, 0.7406, 0.5744], ["O", 0.0106, 0.352, 0.3618], ["O", 0.8461, 0.2773, 0.4442], ["Si", 0.6227, 0.0413, 0.8681], ["Si", 0.0622, 0.6829, 0.7971], ["O", 0.4788, 0.981, 0.3638], ["Si", 0.3405, 0.5957, 0.2867], ["Si", 0.3964, 0.1226, 0.5635], ["Si", 0.0608, 0.3362, 0.3056], ["Si", 0.857, 0.1936, 0.4924], ["O", 0.8517, 0.0143, 0.659], ["Dy", 0.3274, 0.7203, 0.4007], ["O", 0.1817, 0.1384, 0.4834], ["O", 0.2347, 0.769, 0.8019], ["Si", 0.2807, 0.0655, 0.2338], ["O", 0.0113, 0.7331, 0.7484], ["O", 0.5158, 0.2823, 0.5515], ["O", 0.6598, 0.534, 0.8083], ["O", 0.7338, 0.3788, 0.6089], ["O", 0.5007, 0.9513, 0.6778], ["Si", 0.8949, 0.7895, 0.8588], ["Si", 0.7327, 0.6382, 0.4087], ["O", 0.6503, 0.1434, 0.9165], ["O", 0.3117, 0.0145, 0.2907], ["O", 0.6707, 0.3912, 0.8859], ["O", 0.6187, 0.4693, 0.4007], ["O", 0.5161, 0.2654, 0.3332], ["O", 0.4951, 0.6263, 0.3055], ["H", 0.9388, 0.6305, 0.268], ["H", 0.1251, 0.1393, 0.2555], ["H", 0.9347, 0.0999, 0.3025], ["H", 0.9839, 0.4612, 0.2608], ["H", 0.1713, 0.2107, 0.854], ["H", 0.2079, 0.1617, 0.9018], ["H", 0.4043, 0.3938, 0.8844], ["H", 0.9632, 0.4284, 0.9087]]}, "structure_after_r2scan": {"lattice_angstrom": [[10.97, 0.0, 0.0], [-5.485, 9.5, 0.0], [0.0, 0.0, 26.919]], "sites_fractional": [["W", 0.1207, 0.6412, 0.0585], ["S", 0.7883, 0.3114, 0.0016], ["S", 0.7878, 0.3087, 0.1174], ["W", 0.2874, 0.9748, 0.0587], ["S", 0.9539, 0.6416, 0.0003], ["S", 0.9556, 0.6435, 0.1172], ["W", 0.1207, 0.1418, 0.0584], ["S", 0.7868, 0.8088, 0.0008], ["S", 0.7885, 0.8085, 0.1174], ["W", 0.288, 0.4754, 0.0587], ["S", 0.9533, 0.1417, 0.0004], ["S", 0.9554, 0.1425, 0.1173], ["W", 0.454, 0.8067, 0.0591], ["S", 0.1208, 0.4748, 0.0002], ["S", 0.1214, 0.4754, 0.1172], ["W", 0.4545, 0.3083, 0.059], ["S", 0.1217, 0.9756, 1.0], ["S", 0.1205, 0.9755, 0.1164], ["W", 0.6208, 0.6419, 0.0592], ["S", 0.2885, 0.3087, 0.0005], ["S", 0.2872, 0.3081, 0.1171], ["W", 0.7881, 0.9752, 0.0593], ["S", 0.4548, 0.6417, 0.0004], ["S", 0.4539, 0.6407, 0.1176], ["W", 0.6207, 0.1416, 0.0589], ["S", 0.2882, 0.8081, 0.0004], ["S", 0.287, 0.8067, 0.1165], ["W", 0.788, 0.4767, 0.0595], ["S", 0.4542, 0.1419, 0.0006], ["S", 0.4538, 0.141, 0.117], ["W", 0.9545, 0.8091, 0.0583], ["S", 0.6212, 0.4757, 0.0011], ["S", 0.6205, 0.4751, 0.1177], ["W", 0.9549, 0.3089, 0.059], ["S", 0.6205, 0.973, 0.0017], ["S", 0.6205, 0.9747, 0.1175], ["Si", 0.4036, 0.0045, 0.657], ["O", 0.5666, 0.7952, 0.3921], ["O", 0.3849, 0.6072, 0.456], ["O", 0.3085, 0.0305, 0.4225], ["O", 0.7858, 0.0348, 0.4883], ["O", 0.2276, 0.5946, 0.5292], ["O", 0.8768, 0.2665, 0.6447], ["Dy", 0.6153, 0.8319, 0.4711], ["Si", 0.3844, 0.9156, 0.8046], ["O", 0.0788, 0.1567, 0.5717], ["Si", 0.091, 0.6012, 0.545], ["Si", 0.6277, 0.4721, 0.7524], ["Si", 0.6231, 0.7637, 0.3414], ["O", 0.7867, 0.3786, 0.3683], ["O", 0.3085, 0.7061, 0.3212], ["O", 0.7193, 0.9662, 0.8663], ["O", 0.5166, 0.3772, 0.6445], ["O", 0.2951, 0.3942, 0.5277], ["O", 0.4677, 0.0617, 0.6025], ["Si", 0.103, 0.7987, 0.6227], ["Si", 0.8629, 0.2928, 0.3867], ["O", 0.6517, 0.5601, 0.5762], ["O", 0.7427, 0.7253, 0.3578], ["O", 0.1685, 0.111, 0.2326], ["Si", 0.7322, 0.2876, 0.8853], ["O", 0.0115, 0.742, 0.8437], ["O", 0.2505, 0.1926, 0.7518], ["O", 0.5323, 0.3045, 0.7629], ["Si", 0.881, 0.1612, 0.6839], ["Si", 0.5782, 0.6525, 0.5891], ["O", 0.3374, 0.6507, 0.2329], ["O", 0.2819, 0.3742, 0.6829], ["Si", 0.4645, 0.0427, 0.4201], ["O", 0.5304, 0.522, 0.7235], ["O", 0.9664, 0.1481, 0.828], ["O", 0.7558, 0.1151, 0.7274], ["O", 0.6644, 0.9102, 0.3102], ["O", 0.0468, 0.1839, 0.3034], ["O", 0.2663, 0.947, 0.2015], ["Si", 0.1522, 0.2404, 0.5191], ["Si", 0.1283, 0.0751, 0.6087], ["O", 0.9038, 0.3628, 0.8824], ["O", 0.769, 0.5185, 0.7193], ["O", 0.8945, 0.6593, 0.4178], ["Si", 0.6276, 0.3383, 0.3836], ["O", 0.4685, 0.9255, 0.4548], ["O", 0.1512, 0.7095, 0.4248], ["Si", 0.2224, 0.0164, 0.4731], ["Si", 0.613, 0.404, 0.5944], ["O", 0.8111, 0.2396, 0.5455], ["Si", 0.8748, 0.9912, 0.8488], ["O", 0.0085, 0.4745, 0.5842], ["O", 0.5126, 0.9225, 0.7714], ["Si", 0.6042, 0.9569, 0.722], ["O", 0.4554, 0.2137, 0.238], ["Dy", 0.9197, 0.2957, 0.7948], ["O", 0.0483, 0.9054, 0.6047], ["O", 0.6066, 0.112, 0.2858], ["O", 0.1196, 0.1036, 0.6673], ["Si", 0.8578, 0.339, 0.5935], ["O", 0.4938, 0.4902, 0.8804], ["O", 0.6973, 0.8009, 0.6121], ["O", 0.3588, 0.0443, 0.7906], ["O", 0.6486, 0.8413, 0.7098], ["O", 0.9892, 0.6016, 0.5021], ["O", 0.0783, 0.8682, 0.4763], ["O", 0.0374, 0.2728, 0.4966], ["O", 0.7712, 0.6629, 0.8889], ["O", 0.7723, 0.1331, 0.3643], ["O", 0.9799, 0.6694, 0.6542], ["O", 0.4584, 0.9412, 0.8591], ["Si", 0.3846, 0.1638, 0.7504], ["O", 0.4957, 0.6678, 0.5417], ["O", 0.5729, 0.211, 0.4249], ["O", 0.2418, 0.8798, 0.6578], ["O", 0.9817, 0.3686, 0.2677], ["O", 0.7042, 0.1897, 0.8317], ["O", 0.8373, 0.7761, 0.6909], ["O", 0.4066, 0.1187, 0.6958], ["O", 0.2408, 0.4429, 0.3041], ["O", 0.2927, 0.1446, 0.5974], ["Si", 0.6346, 0.0316, 0.3317], ["O", 0.266, 0.2283, 0.8722], ["O", 0.0305, 0.6285, 0.2532], ["Si", 0.0269, 0.7093, 0.4539], ["Si", 0.6461, 0.5184, 0.8657], ["Si", 0.4886, 0.1608, 0.2906], ["O", 0.8457, 0.8557, 0.8128], ["Si", 0.7598, 0.8528, 0.6673], ["Dy", 0.2436, 0.779, 0.251], ["Si", 0.343, 0.5557, 0.5113], ["O", 0.0256, 0.2357, 0.7204], ["O", 0.3329, 0.0319, 0.5173], ["Si", 0.1717, 0.2261, 0.7071], ["O", 0.4643, 0.5831, 0.6337], ["Si", 0.8994, 0.6735, 0.7038], ["O", 0.01, 0.5192, 0.7947], ["Si", 0.4484, 0.4624, 0.671], ["O", 0.7077, 0.7075, 0.4581], ["O", 0.9518, 0.9394, 0.8905], ["O", 0.1506, 0.7463, 0.5758], ["O", 0.0218, 0.3614, 0.3654], ["O", 0.8533, 0.2849, 0.4465], ["Si", 0.6247, 0.0391, 0.8685], ["Si", 0.0658, 0.6852, 0.7967], ["O", 0.4901, 0.9888, 0.365], ["Si", 0.3509, 0.6055, 0.2881], ["Si", 0.4066, 0.1308, 0.5636], ["Si", 0.072, 0.344, 0.3091], ["Si", 0.8659, 0.1999, 0.4937], ["O", 0.8601, 0.0209, 0.6587], ["Dy", 0.3369, 0.7274, 0.4006], ["O", 0.1898, 0.1437, 0.4842], ["O", 0.2387, 0.7708, 0.7998], ["Si", 0.2922, 0.0747, 0.2359], ["O", 0.0134, 0.7353, 0.7481], ["O", 0.5269, 0.29, 0.5513], ["O", 0.6796, 0.5418, 0.8063], ["O", 0.7463, 0.3886, 0.6088], ["O", 0.5125, 0.9569, 0.6764], ["Si", 0.8995, 0.7908, 0.8587], ["Si", 0.7416, 0.6448, 0.4105], ["O", 0.6493, 0.1413, 0.9163], ["O", 0.3246, 0.0212, 0.2923], ["O", 0.6678, 0.3873, 0.8838], ["O", 0.6275, 0.476, 0.403], ["O", 0.5261, 0.272, 0.3352], ["O", 0.5049, 0.636, 0.308], ["H", 0.9424, 0.6268, 0.2554], ["H", 0.1382, 0.1495, 0.2597], ["H", 0.9517, 0.1072, 0.3065], ["H", 0.9939, 0.464, 0.2624], ["H", 0.1812, 0.2057, 0.854], ["H", 0.2327, 0.1781, 0.9033], ["H", 0.4097, 0.3956, 0.8789], ["H", 0.9669, 0.4336, 0.9056]]}, "definitions": "The barrier for holes is the channel's valence edge less the insulator's, and that for electrons is the insulator's conduction edge less the channel's. By our own rule, the glass's valence edge passes over one filled level for every 20 anions, which in oxides usually puts it 0.2 to 0.7 eV under the highest, and with nitrogen can put it further. Its conduction edge passes over up to as many empty levels that are spread over fewer than ten atoms.", "run_times": ["r²SCAN and HSE06 on the channel in our DFT code, 2 runs (3 to 12 atoms): 22 to 28 s each on 16 vCPUs (AMD EPYC, Intel Xeon).", "melt, quench and vibrations of the glass with PET-MAD, 6 runs (115 atoms): 2,038 to 2,723 s each on 4 vCPUs (AMD EPYC).", "r²SCAN relaxation of the glass in our DFT code, 6 runs (115 atoms): 139 to 423 s each on 16 vCPUs (AMD EPYC, Intel Xeon).", "levels of the glass in our DFT code, once with HSE06 and twice with dielectric-dependent PBE0, 6 runs (115 atoms): 228 to 382 s each on 16 vCPUs (AMD EPYC, Intel Xeon).", "melt and quench of the film with PET-MAD, 16 runs (136 atoms): 993 to 2,637 s each on 4 vCPUs (AMD EPYC, Intel Xeon).", "relaxation of the sheet on the film with PET-MAD and D3, 16 runs (172 atoms): 380 to 764 s each on 4 vCPUs (AMD EPYC, Intel Xeon).", "r²SCAN+rVV10 relaxation of the stack in our DFT code, 16 runs (172 atoms): 60 to 128 s each on 16 vCPUs (AMD EPYC, Intel Xeon)."]}